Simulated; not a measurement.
{"formula": "Rb3NaTiO4", "space_group": "P2_1/c", "property": "surface energy and band edges", "of": {"face": "(0 0 1)", "termination": "Rb, with O at 0.09 Å, Rb at 0.20 Å and RbNa at 0.80 Å beneath it as cut"}, "method": {"name": "r²SCAN on a slab, with HSE06 for the band edges that are marked so", "program": "dft", "known_error": "In our tests on ten faces, ionisation energies were on average 0.4 eV off in HSE06 and 0.8 in r²SCAN, and up to 1.1 and 1.7 too low (MgO), and seven faces' affinities 0.3 and 0.4 eV off on average, and up to 0.9 and 1.2; the surface energy is untested."}, "notes": ["The band edges are the crystal's own, and leave out the face's states in the gap.", "The cut breaks 11.7 Rb–O (2.84 to 3.00 Å) and 2.9 Na–O (2.31 Å) bonds per nm², for the two new faces together.", "The slab is bare and stoichiometric. A learned potential (PET-OMat) chose its cut and starting positions, from which r²SCAN relaxed it, with its middle held. A reconstruction may have been missed.", "The remaining notes are on the crystal's structure and ground state.", "In a wide-gap oxide of Ti, V, Nb, Ta, Mo or W, the gap in r²SCAN is typically 0 to 15% below the measured edge of absorption, by our tests."], "values": {"surface_energy_J_per_m2": 0.34, "ionisation_energy_eV": 3.58, "electron_affinity_eV": -0.42, "ionisation_energy_hse06_eV": 4.3, "electron_affinity_hse06_eV": -0.58, "filled_surface_states_above_valence_top_eV": 0.18, "tensile_surface_stress_averaged_over_directions_N_per_m": 0.3, "outer_atoms_move_out_from_slab_middle_A": {"Rb": 0.04}}, "structure": {"cell": {"a": 10.734, "b": 6.391, "c": 10.872, "beta": 112.67}, "sites": [["Rb", "4e", 0.0359, 0.1552, 0.168], ["Rb", "4e", 0.3187, 0.6227, 0.8921], ["Rb", "4e", 0.4587, 0.1188, 0.8121], ["Na", "4e", 0.1273, 0.6114, 0.1079], ["Ti", "4e", 0.241, 0.137, 0.9846], ["O", "4e", 0.1117, 0.1596, 0.4601], ["O", "4e", 0.2088, 0.0232, 0.8212], ["O", "4e", 0.2326, 0.5732, 0.5968], ["O", "4e", 0.4098, 0.249, 0.546]], "relaxed_in": "r²SCAN", "starting_structure": "a calculated one from the Materials Project", "slab": {"atoms": 108, "thickness_A": 30.1, "surface_cell": {"a": 6.39, "b": 10.73, "gamma": 90.0}}}, "ground_state": {"method": "r²SCAN", "program": "dft", "energy_above_hull_meV_per_atom": 0, "magnetic_order": "none"}, "notes_on_the_results": {"notes": ["The slab's lowest empty level lies 0.8 eV below the crystal's conduction band. It isn't counted as a state of the face, since it is bound by under 0.7 eV, if at all, and so probably spreads into the vacuum."]}, "run_times": {"this_property": ["The learned potential PET-OMat, first guess at the structure, which DFT may not use (36 atoms): 9 s on 4 vCPUs (AMD EPYC).", "The learned potential PET-OMat, screening and relaxations of candidate slabs, 4 runs: from 2.1 min (at most 128 atoms, 1 face) to 12 min (at most 128 atoms, 13 faces) on 16 vCPUs, summing to 26 min.", "r²SCAN relaxation in a fixed cell, 9 runs (6 k-points, cell with vacuum): from 24 s (72 atoms, 6 steps) to 78 s (72 atoms, 7 steps) on 16 vCPUs, summing to 7.0 min.", "r²SCAN single point, 16 runs: from 7 s (36 atoms, 24 k-points) to 77 s (108 atoms, 8 k-points, cell with vacuum) on 16 vCPUs, summing to 8.4 min.", "r²SCAN single point with band energies, 4 runs (108 atoms, 8 k-points, cell with vacuum): from 77 s (bands at 14 k-points) to 1.8 min (bands at 17 k-points) on 16 vCPUs (AMD EPYC), summing to 6.1 min.", "r²SCAN single point with band energies, 2 runs (36 atoms, 12 k-points, bands at 1 k-point): 26 to 41 s each on 4 vCPUs (Intel Xeon).", "HSE06 single point with band energies (36 atoms, 12 k-points, bands at 1 k-point): 69 s on 32 vCPUs (Intel Xeon).", "HSE06 single point, 4 runs (72 atoms, 4 k-points, cell with vacuum): 73 s to 5.8 min each on 16 vCPUs, summing to 10 min.", "Together these used 16 vCPU-hours.", "These runs were for 5 cuts of its faces together."]}}